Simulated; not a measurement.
{"material": "Cmcm SrSn(010) on Pm-3m CuAu₃(110)", "family": "joints between two conductors", "design": {"substrate": "CuAu3", "film": "SrSn", "fit": 1}, "method": "One abrupt interface between two stoichiometric slabs in vacuum, at 0 K, with the film strained to the substrate. Each crystal was relaxed beforehand in r²SCAN+rVV10 in VASP. The learned potential PET-MAD ranked its faces and endings, and with D3 chose the arrangement, and but for a ferromagnet set the film's thinning and inner displacements and each slab's far face, which DFT holds as they are. r²SCAN+rVV10 in our DFT code (PAW, 480 eV, dipole correction) relaxed up to 6 Å on each side of the interface, and the same atoms of each slab alone, for up to three pairs of endings. The values are those of the pair with the highest work of separation less what its two cuts cost in the potential.", "check_against_measurements": {"summary": "The works were compared with published values for 30 pairs. The 6 pairs of solid elements, whose values rest on estimated surface energies, were 0.27 J/m² off (root mean square), but the 24 of a metal on a carbide, nitride or boride, mostly measured as liquid drops and then raised by 28% (the median by which the solid metals' calculated surface energies exceed their liquids' measured surface tensions), were 1.3 J/m² too high on average, and their differences hardly beat predicting none (1.15 against 1.26 J/m²). The work functions of 41 faces, nearly all of elements, were 0.31 eV off, and 0.11 eV too low on average. Works between other compounds, and the distance, are unchecked. About a fifth of the library was added after this comparison: most of its magnets, ordered alloys and semimetals, every crystal of over 24 atoms, and those with Pr, Nd or a noble gas.", "properties": {"work of separation": {"bar": "missed, with an error in a change of 1.18 J/m², against a bar of 0.45 and 1.44 for predicting no change", "least_change_taken_as_resolved": "1.45 J/m²"}, "contact potential": {"bar": "missed, with an error in a change of 0.41 eV, against a bar of 0.30 and 0.82 for predicting no change", "least_change_taken_as_resolved": "0.45 eV"}}}, "known_limit": "Where a line on other endings gives only their values, their warnings weren't printed. Such an ending may have a field, charge in its bands, next to no gap or rearranged atoms, as about half of those in a test of junctions did.", "warnings": ["Nothing tests whether the two crystals would react, or whether this interface could be grown. Other faces, endings or oxygen contents can give very different values."], "caution": "Some of these results are doubtful; see the notes after them.", "substrate": {"formula": "CuAu3", "space_group": "Pm-3m", "lattice_lengths_A": [3.999, 3.999, 3.999], "face": "(110)", "cells_in_the_ending": 1, "outer_planes_before_relaxing": "Au₂, CuAu at 1.4 Å, Au₂ at 2.8 Å", "bare_work_function_eV": 5.09}, "film": {"formula": "SrSn", "space_group": "Cmcm", "lattice_lengths_A": [5.071, 12.067, 4.5], "face": "(010)", "cells_in_the_ending": 1, "outer_planes_before_relaxing": "Sr, Sn at 0.7 Å, Sn at 2.6 Å", "bare_work_function_eV": 2.08}, "fit": "4 cells of SrSn(010) on 4 of CuAu₃(110), with [101] along [1-11], in 90.5 Å² and 112 atoms; the film is strained by +3.2% and −3.9% in the plane and +0.5% along its normal", "values": {"work_of_separation_J_per_m2": 1.94, "shortest_distance_across_A": 2.64, "contact_potential_eV": -3.01}, "standard_errors": {}, "definitions": {"work_of_separation_J_per_m2": "The energy to part the interface into two relaxed slabs, with the film still strained.", "shortest_distance_across_A": "The shortest distance between an atom of the substrate and one of the film.", "contact_potential_eV": "The film's work function less the substrate's, on the bare faces that join."}, "search": ["the learned potential PET-MAD, with D3's dispersion, relaxed 30 placings of 3 pairs of endings, and has a work of separation of 1.86 J/m² for this one", "CuAu₃ ends, before relaxing and in one cell of its face, in Au₂, CuAu at 1.4 Å, Au₂ at 2.8 Å", "SrSn ends, before relaxing and in one cell of its face, in Sr, Sn at 0.7 Å, Sn at 2.6 Å"], "other_endings": ["in the same DFT with CuAu₃ ending in CuAu, Au₂ at 1.4 Å, CuAu at 2.8 Å, which ranks 0.14 J/m² behind: contact potential −2.65 eV and work of separation 1.81 J/m²", "in the same DFT with CuAu₃ ending in Au, CuAu at 1.4 Å, Au₂ at 2.8 Å, which ranks 0.24 J/m² behind: contact potential −2.77 eV and work of separation 1.83 J/m²"], "bonding": "shortest distance across 2.64 Å (Sn–Au, the film's atom first); contacts within 1.17 times their covalent radii and 0.7 Å of both atoms' shortest: Sn–Au 6.6 per nm² at 2.64–3.17 Å, Sr–Au 22.1 per nm² at 2.97–3.65 Å, Sr–Cu 2.2 per nm² at 3.34–3.44 Å", "structure": {"cell_A": [[3.999, 5.655, 0.0], [-11.996, 5.655, 0.0], [0.0, 0.0, 38.4]], "symbols": "Cu Au Au Au Cu Au Au Au Cu Au Au Au Cu Au Au Au Cu Au Au Au Cu Au Au Au Cu Au Au Au Cu Au Au Au Cu Au Au Au Cu Au Au Au Cu Au Au Au Cu Au Au Au Cu Au Au Au Cu Au Au Au Cu Au Au Au Cu Au Au Au Cu Au Au Au Cu Au Au Au Cu Au Au Au Cu Au Au Au Sr Sn Sn Sr Sr Sn Sn Sr Sr Sn Sn Sr Sr Sn Sn Sr Sr Sn Sn Sr Sr Sn Sn Sr Sr Sn Sn Sr Sr Sn Sn Sr", "substrate_atoms": 80, "positions_from_the_learned_potential_A": [[-8.0, 8.48, 7.42], [-8.0, 5.65, 7.27], [-6.0, 9.87, 8.45], [-6.0, 7.09, 8.44], [-8.0, 5.66, 9.99], [-8.0, 8.48, 10.03], [-6.0, 7.06, 11.37], [-6.0, 9.91, 11.37], [-8.0, 8.48, 12.79], [-8.0, 5.66, 12.79], [-6.0, 9.9, 14.2], [-6.0, 7.07, 14.2], [-8.0, 5.66, 15.56], [-7.96, 8.56, 15.55], [-6.06, 7.05, 17.05], [-5.74, 9.9, 17.21], [-7.91, 8.68, 18.14], [-7.91, 5.99, 18.79], [-5.2, 9.44, 19.99], [-7.63, 8.24, 20.6], [-4.0, 8.48, 7.42], [-4.0, 5.65, 7.27], [-6.0, 4.22, 8.45], [-2.0, 7.09, 8.44], [-4.0, 5.66, 9.99], [-4.0, 8.48, 10.03], [-2.0, 7.06, 11.37], [-6.0, 4.25, 11.37], [-4.0, 8.48, 12.79], [-4.0, 5.66, 12.79], [-6.0, 4.24, 14.2], [-2.0, 7.07, 14.2], [-4.02, 5.63, 15.61], [-4.02, 8.42, 15.54], [-1.93, 6.96, 16.99], [-6.22, 4.22, 17.01], [-3.94, 8.11, 18.18], [-4.24, 5.44, 18.4], [-6.29, 3.93, 19.79], [-2.27, 6.84, 19.8], [0.0, 2.83, 7.42], [-8.0, 11.31, 7.27], [2.0, 4.22, 8.45], [-10.0, 7.09, 8.44], [3.99, 5.66, 9.99], [-0.0, 2.83, 10.03], [-10.0, 7.06, 11.37], [2.0, 4.25, 11.37], [0.0, 2.83, 12.79], [0.0, 0.0, 12.79], [2.0, 4.24, 14.2], [-10.0, 7.07, 14.2], [0.01, 0.03, 15.6], [-0.01, 2.8, 15.65], [-9.83, 7.07, 16.97], [1.97, 4.3, 17.01], [-0.15, 2.92, 18.48], [-11.83, 5.75, 18.31], [2.31, 4.43, 19.81], [-10.19, 7.42, 19.75], [-4.0, 2.83, 7.42], [0.0, 5.65, 7.27], [-2.0, 4.22, 8.45], [-2.0, 1.44, 8.44], [-0.01, 5.66, 9.99], [-4.0, 2.83, 10.03], [-2.0, 1.4, 11.37], [-2.0, 4.25, 11.37], [-4.0, 2.83, 12.79], [0.0, 5.66, 12.79], [-2.0, 4.24, 14.2], [-2.0, 1.41, 14.2], [0.02, 5.64, 15.62], [-4.01, 2.85, 15.63], [-2.08, 1.43, 17.15], [-2.0, 4.22, 17.09], [-4.11, 2.7, 18.51], [0.02, 5.61, 18.68], [-2.34, 4.12, 19.99], [-1.73, 1.47, 20.15], [-8.72, 8.01, 31.13], [-10.72, 5.18, 30.63], [0.77, 1.65, 28.64], [2.77, 4.47, 27.92], [0.76, 1.61, 25.26], [2.79, 4.44, 24.65], [-8.97, 7.88, 22.84], [-11.02, 5.31, 21.81], [-2.72, 5.18, 31.13], [-4.72, 2.36, 30.63], [-5.22, 4.48, 28.64], [-3.22, 7.3, 27.92], [-5.17, 4.58, 25.11], [-3.19, 7.47, 24.37], [-2.58, 5.25, 22.64], [-4.44, 2.46, 21.82], [-1.72, 0.94, 31.13], [0.28, 3.77, 30.63], [-0.23, 5.89, 28.64], [-2.22, 3.06, 27.92], [-0.24, 5.94, 25.22], [-2.18, 3.15, 24.63], [-1.85, 0.91, 22.87], [0.18, 3.69, 21.82], [-7.72, 3.77, 31.13], [-5.72, 6.6, 30.63], [-6.22, 8.72, 28.64], [-8.22, 5.89, 27.92], [-6.24, 8.63, 25.1], [-8.24, 5.74, 24.55], [-7.61, 3.91, 22.35], [-5.28, 6.53, 21.26]], "relaxed_positions_A": [[-8.0, 8.48, 7.42], [-8.0, 5.65, 7.27], [-6.0, 9.87, 8.45], [-6.0, 7.09, 8.44], [-8.0, 5.66, 9.99], [-8.0, 8.48, 10.03], [-6.0, 7.06, 11.37], [-6.0, 9.91, 11.37], [-8.0, 8.48, 12.79], [-8.0, 5.66, 12.79], [-6.0, 9.9, 14.2], [-6.0, 7.07, 14.2], [-7.99, 5.66, 15.55], [-7.96, 8.56, 15.53], [-6.05, 7.04, 17.02], [-5.73, 9.91, 17.16], [-7.88, 8.7, 18.1], [-7.89, 6.0, 18.76], [-5.24, 9.47, 19.91], [-7.63, 8.26, 20.55], [-4.0, 8.48, 7.42], [-4.0, 5.65, 7.27], [-6.0, 4.22, 8.45], [-2.0, 7.09, 8.44], [-4.0, 5.66, 9.99], [-4.0, 8.48, 10.03], [-2.0, 7.06, 11.37], [-6.0, 4.25, 11.37], [-4.0, 8.48, 12.79], [-4.0, 5.66, 12.79], [-6.0, 4.24, 14.2], [-2.0, 7.07, 14.2], [-4.0, 5.62, 15.61], [-4.02, 8.41, 15.53], [-1.92, 6.95, 16.99], [-6.22, 4.2, 16.99], [-3.95, 8.08, 18.17], [-4.25, 5.42, 18.37], [-6.31, 3.9, 19.76], [-2.27, 6.8, 19.8], [0.0, 2.83, 7.42], [-8.0, 11.31, 7.27], [2.0, 4.22, 8.45], [-10.0, 7.09, 8.44], [3.99, 5.66, 9.99], [0.0, 2.83, 10.03], [-10.0, 7.06, 11.37], [2.0, 4.25, 11.37], [0.0, 2.83, 12.79], [0.0, 0.0, 12.79], [2.0, 4.24, 14.2], [-10.0, 7.07, 14.2], [0.01, 0.01, 15.59], [-0.0, 2.79, 15.63], [-9.83, 7.09, 16.96], [1.96, 4.3, 17.0], [-0.11, 2.92, 18.44], [-11.82, 5.76, 18.28], [2.32, 4.43, 19.79], [-10.16, 7.41, 19.73], [-4.0, 2.83, 7.42], [0.0, 5.65, 7.27], [-2.0, 4.22, 8.45], [-2.0, 1.44, 8.44], [-0.01, 5.66, 9.99], [-4.0, 2.83, 10.03], [-2.0, 1.4, 11.37], [-2.0, 4.25, 11.37], [-4.0, 2.83, 12.79], [0.0, 5.66, 12.79], [-2.0, 4.24, 14.2], [-2.0, 1.41, 14.2], [0.02, 5.64, 15.6], [-4.01, 2.86, 15.63], [-2.08, 1.43, 17.12], [-1.98, 4.22, 17.06], [-4.14, 2.69, 18.49], [0.02, 5.61, 18.67], [-2.32, 4.09, 19.91], [-1.7, 1.47, 20.07], [-8.72, 8.04, 31.09], [-10.72, 5.21, 30.59], [0.77, 1.68, 28.6], [2.77, 4.5, 27.88], [0.76, 1.61, 25.2], [2.8, 4.46, 24.61], [-8.99, 7.9, 22.78], [-11.01, 5.33, 21.78], [-2.72, 5.21, 31.09], [-4.72, 2.39, 30.59], [-5.22, 4.51, 28.6], [-3.22, 7.33, 27.88], [-5.14, 4.62, 25.05], [-3.16, 7.5, 24.32], [-2.59, 5.28, 22.56], [-4.45, 2.47, 21.8], [-1.72, 0.97, 31.09], [0.28, 3.8, 30.59], [-0.23, 5.92, 28.6], [-2.22, 3.09, 27.88], [-0.24, 5.96, 25.15], [-2.16, 3.16, 24.56], [-1.86, 0.89, 22.78], [0.16, 3.7, 21.78], [-7.72, 3.8, 31.09], [-5.72, 6.63, 30.59], [-6.22, 8.75, 28.6], [-8.22, 5.92, 27.88], [-6.23, 8.64, 25.03], [-8.22, 5.76, 24.5], [-7.62, 3.93, 22.28], [-5.31, 6.54, 21.21]], "largest_force_eV_per_A": 0.019}, "notes_on_the_results": {"warnings": ["The interface has rearranged, moving an atom of Au in CuAu₃ by 2.1 Å. The work includes that, and another search could end elsewhere."]}, "run_times": ["structure search with the learned potential PET-MAD and D3 (112 atoms): 379 s on 16 vCPUs (AMD EPYC).", "r²SCAN+rVV10 relaxation of a slab in our DFT code, 6 runs (80 to 112 atoms): 136 to 619 s each on 16 vCPUs (AMD EPYC, Intel Xeon).", "r²SCAN+rVV10 single point of a slab in our DFT code, 3 runs (112 atoms): 244 to 404 s each on 60 vCPUs (AMD EPYC).", "r²SCAN+rVV10 single point of a slab in our DFT code, 3 runs (80 atoms): 188 to 225 s each on 16 vCPUs (AMD EPYC, Intel Xeon).", "r²SCAN+rVV10 relaxation of a slab in our DFT code (32 atoms): 67 s on 16 vCPUs (AMD EPYC).", "r²SCAN+rVV10 single point of a slab in our DFT code (32 atoms): 78 s on 16 vCPUs (AMD EPYC)."]}